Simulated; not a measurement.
{"material": "amorphous Zr₅₁Ta₃₄Al₁₅ oxide", "nominal_atomic_percent": {"Al": 4.85, "O": 67.69, "Ta": 10.99, "Zr": 16.48}, "how_its_cells_were_made": "The learned potential PET-MAD-S 1.6 cooled 6 melts of about 100 atoms (starting temperature 4100 to 4400 K) at 90 to 97 K/ps, with its pressure corrected to DFT's, to 45% of their starting temperature, and then to 300 K in a few ps. VASP, in r²SCAN+rVV10 without spin, then relaxed each glass's atoms and volume at 0 K. Springs kept the hot anions from pairing. So fast a quench leaves more disorder than a real glass has, and the composition may really crystallise or unmix.", "cell": "Number 4 of 6. One cell's values scatter about the glass's.", "atoms_in_the_cell": {"Al": 5, "O": 67, "Ta": 11, "Zr": 16}, "structure": {"method": "A learned potential's quench, last relaxed in r²SCAN+rVV10 by our DFT code.", "cubic_cell_side_angstrom": 10.892, "positions_angstrom": {"Al": [[8.01, 8.46, 9.86], [8.76, 10.88, 0.85], [10.85, 0.3, 9.47], [6.98, 10.28, 7.36], [7.85, 7.35, 6.88]], "O": [[9.28, 0.62, 10.17], [1.53, 8.06, 3.13], [5.9, 7.21, 3.03], [2.53, 7.81, 0.48], [7.47, 8.69, 8.16], [8.97, 2.68, 8.18], [9.74, 8.08, 9.8], [9.06, 3.36, 3.0], [3.71, 2.79, 4.68], [4.31, 9.47, 2.19], [7.42, 7.03, 10.72], [9.95, 9.05, 4.47], [6.85, 3.73, 8.74], [4.02, 0.34, 4.65], [10.84, 1.78, 1.51], [7.61, 9.64, 0.26], [1.21, 0.04, 10.68], [1.16, 4.93, 2.56], [3.91, 10.67, 10.15], [0.38, 1.21, 6.57], [10.61, 10.03, 8.25], [7.16, 5.1, 2.91], [0.55, 3.98, 0.12], [2.09, 3.17, 6.78], [7.84, 1.49, 1.13], [0.21, 6.86, 1.21], [7.59, 3.89, 0.31], [2.77, 0.11, 7.49], [7.03, 10.24, 3.0], [5.57, 2.09, 10.33], [2.84, 5.17, 10.06], [6.59, 0.16, 5.56], [8.24, 7.97, 2.5], [6.41, 2.13, 3.45], [6.81, 0.74, 8.53], [0.85, 2.42, 4.14], [9.24, 5.25, 9.63], [3.73, 7.69, 8.7], [7.53, 8.25, 5.22], [0.58, 1.96, 9.21], [5.38, 3.84, 1.84], [9.69, 3.91, 5.94], [3.78, 5.84, 1.37], [3.58, 5.33, 7.14], [1.13, 6.95, 9.04], [1.2, 5.12, 5.21], [4.53, 1.78, 6.81], [6.69, 2.96, 5.93], [1.44, 10.65, 4.79], [5.18, 9.99, 7.59], [8.66, 10.29, 6.51], [7.29, 6.04, 8.02], [2.0, 10.73, 2.31], [0.7, 4.56, 8.42], [9.68, 6.23, 3.68], [5.33, 5.42, 10.22], [5.17, 8.16, 0.14], [9.98, 10.08, 1.87], [9.46, 0.55, 4.3], [3.26, 6.07, 3.68], [5.15, 4.9, 4.64], [1.21, 8.73, 6.83], [7.71, 5.86, 5.65], [2.86, 2.53, 0.87], [3.46, 2.82, 9.1], [9.63, 7.31, 7.02], [3.67, 8.51, 5.38]], "Ta": [[10.82, 8.06, 8.18], [2.58, 4.33, 8.34], [1.14, 2.24, 0.2], [7.33, 5.37, 9.85], [5.46, 1.77, 5.08], [4.0, 6.92, 10.34], [2.05, 6.48, 2.16], [8.08, 10.13, 4.58], [7.85, 6.59, 3.9], [7.46, 3.1, 2.17], [5.08, 5.46, 2.92]], "Zr": [[7.66, 2.09, 9.79], [0.06, 5.78, 10.31], [10.76, 2.97, 7.39], [6.32, 8.8, 1.74], [10.76, 4.25, 4.07], [7.81, 4.14, 6.93], [2.82, 9.9, 0.63], [3.12, 4.66, 5.29], [4.67, 0.92, 8.68], [2.51, 1.36, 5.86], [0.31, 0.75, 3.18], [3.41, 9.08, 7.22], [10.28, 8.2, 2.64], [3.12, 9.64, 3.84], [4.38, 3.58, 0.04], [10.72, 10.23, 6.12]]}}, "density": {"method": "The volume that VASP's r²SCAN+rVV10 gave after the learned potential's quench.", "known_error": "It was 4% from the measured density (root mean square) in 45 oxide glasses and dense films.", "g_per_cm3": 5.98}, "thermal_conductivity": {"method": "Calculated by the harmonic theory of Allen and Feldman, in r²SCAN+rVV10 without spin, by our plane-wave PAW DFT code. That relaxed the cell's atoms again at its volume, to 0.003 eV/Å, and found its force constants by perturbation theory, at 500 eV and Γ. They were interpolated to 4×4×4 wavevectors, with the long-ranged forces of the Born charges. A mode's diffusivity sums its couplings to the others by the heat flux, and we gave that sum's delta function a Gaussian's standard deviation of 1.2 meV, which is four spacings of the lower half of the modes. The modes have Bose–Einstein statistics, and the structure is frozen at every temperature. Anharmonicity, the long free paths of sound waves, any electrons' heat and a film's interfaces are left out.", "known_error": "It usually reads low, and it failed its check on films. For about 55 bulk oxide glasses at room temperature, it gave a median 0.8 of the measured value, and 0.65 to 1.1 for eight in ten. About a quarter of those were measured as diffusivities, which we multiplied by our own heat capacities. For 19 oxide and nitride films the median was 0.8 too, but that range was 0.5 to 1.6, and it predicted the changes between one laboratory's films no better than assuming none. In–Zn and In–Ga–Zn oxides read 0.45 to 0.75, and no oxide of Hf or Zr could be checked. Other temperatures are nearly unchecked, and the cold values can be much lower still, as Si₃N₄'s was at 100 K.", "at_300_k_w_per_m_k": 0.878, "along_x_y_and_z_at_300_k_w_per_m_k": [0.902, 0.82, 0.912], "by_temperature_w_per_m_k": {"100 K": 0.426, "150 K": 0.597, "200 K": 0.721, "250 K": 0.812, "300 K": 0.878, "400 K": 0.963, "500 K": 1.01, "600 K": 1.04}}, "dielectric_response": {"method": "Perturbation theory in r²SCAN+rVV10 by our DFT code, on a shifted 2×2×2 mesh, with the ions' part from the harmonic modes at Γ. One soft mode can dominate that part in a cell.", "known_error": "These weren't themselves checked against measurements. In 356 oxide cells both constants were a median 2% above those of a method in VASP, whose static constant erred by about 25% against measured oxides. That one was 1.6 to 1.8 times too high for five of nine films with much La or Zr, and only 0.4 to 0.6 of the four highest measured constants, those of Nb₂O₅, SrTa₂O₆, LaLuO₃ and a bismuth borate.", "electronic_dielectric_constant": 4.21, "static_dielectric_constant": 20.5, "mean_born_charges_e": {"Al": 3.12, "O": -2.43, "Ta": 5.79, "Zr": 5.22}}, "run_times": ["r²SCAN+rVV10 relaxation, perturbation theory with a field and Allen–Feldman sums in our DFT code (99 atoms): 618 s on 16 vCPUs (AMD EPYC)."]}